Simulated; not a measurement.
{"formula": "CaSc2O4", "space_group": "Cmcm", "property": "shifts of the vibrations at Γ with pressure", "method": {"name": "harmonic modes at Γ, from force constants by perturbation theory in r²SCAN, in cells with 2% less and more volume, with the shape and atoms relaxed", "program": "The DFT code, with our own scripts for the modes and their slopes", "known_error": "In our tests on 14 insulators without moments, half of 62 measured slopes, all under 10 cm⁻¹ per GPa, were met within 0.4, and nine in ten within 1.1."}, "notes": ["A Grüneisen parameter is −d ln ν/d ln V, and a slope is that times the frequency over the bulk modulus, both at zero pressure and 0 K.", "In our tests, two codes' Grüneisen parameters differed by up to 0.15 for lines above 170 cm⁻¹, and mostly by up to 0.4 for those from 90 to 150, and none under 90 was compared. For a line near 90 cm⁻¹ that pressure softens fast, they were −5.9 and −4.4.", "Polar modes are taken at their transverse frequencies.", "The remaining notes are on the crystal's structure and ground state.", "The gap in r²SCAN is typically 20 to 30% too narrow, by our tests."], "values": {"highest_mode_slope_cm-1_per_GPa": 5.5, "highest_mode_gruneisen_parameter": 1.3, "least_gruneisen_parameter_of_modes_from_50_cm-1": 0.82, "modes": [{"frequency_cm-1": 88, "symmetry": "Au", "allowed_in": "neither Raman nor infrared", "gruneisen_parameter": 1.4, "slope_cm-1_per_GPa": 0.8, "kinetic_energy_and_motion": "Sc 76%, O 24%"}, {"frequency_cm-1": 96, "symmetry": "B1u", "allowed_in": "infrared", "gruneisen_parameter": 1.1, "slope_cm-1_per_GPa": 0.7, "kinetic_energy_and_motion": "O 44%, Sc 39%, Ca 18%"}, {"frequency_cm-1": 144, "symmetry": "B1g", "allowed_in": "Raman", "gruneisen_parameter": 2.0, "slope_cm-1_per_GPa": 1.8, "kinetic_energy_and_motion": "Ca 63%, Sc 20%, O 16%"}, {"frequency_cm-1": 166, "symmetry": "B3u", "allowed_in": "infrared", "gruneisen_parameter": 2.2, "slope_cm-1_per_GPa": 2.3, "kinetic_energy_and_motion": "Ca 57%, Sc 34%"}, {"frequency_cm-1": 166, "symmetry": "B2g", "allowed_in": "Raman", "gruneisen_parameter": 2.1, "slope_cm-1_per_GPa": 2.2, "kinetic_energy_and_motion": "Sc 97%"}, {"frequency_cm-1": 174, "symmetry": "B1g", "allowed_in": "Raman", "gruneisen_parameter": 2.18, "slope_cm-1_per_GPa": 2.4, "kinetic_energy_and_motion": "Sc 77%, Ca 21%"}, {"frequency_cm-1": 188, "symmetry": "Ag", "allowed_in": "Raman", "gruneisen_parameter": 1.52, "slope_cm-1_per_GPa": 1.8, "kinetic_energy_and_motion": "Ca 66%, Sc 18%, O 16%"}, {"frequency_cm-1": 206, "symmetry": "B1u", "allowed_in": "infrared", "gruneisen_parameter": 2.91, "slope_cm-1_per_GPa": 3.7, "kinetic_energy_and_motion": "Ca 46%, O 27%, Sc 27%"}, {"frequency_cm-1": 210, "symmetry": "B3g", "allowed_in": "Raman", "gruneisen_parameter": 2.11, "slope_cm-1_per_GPa": 2.7, "kinetic_energy_and_motion": "Ca 90%"}, {"frequency_cm-1": 211, "symmetry": "B2u", "allowed_in": "infrared", "gruneisen_parameter": 1.51, "slope_cm-1_per_GPa": 2.0, "kinetic_energy_and_motion": "O 51%, Sc 41%"}, {"frequency_cm-1": 252, "symmetry": "B3g", "allowed_in": "Raman", "gruneisen_parameter": 1.13, "slope_cm-1_per_GPa": 1.8, "kinetic_energy_and_motion": "Sc 81%"}, {"frequency_cm-1": 257, "symmetry": "B2u", "allowed_in": "infrared", "gruneisen_parameter": 1.93, "slope_cm-1_per_GPa": 3.1, "kinetic_energy_and_motion": "O 39%, Ca 38%, Sc 23%"}, {"frequency_cm-1": 292, "symmetry": "Au", "allowed_in": "neither Raman nor infrared", "gruneisen_parameter": 3.75, "slope_cm-1_per_GPa": 6.8, "kinetic_energy_and_motion": "O 79%, Sc 21%; stretches Sc–O"}, {"frequency_cm-1": 293, "symmetry": "B3u", "allowed_in": "infrared", "gruneisen_parameter": 3.5, "slope_cm-1_per_GPa": 6.4, "kinetic_energy_and_motion": "O 70%, Sc 16%; stretches Sc–O"}, {"frequency_cm-1": 307, "symmetry": "B1u", "allowed_in": "infrared", "gruneisen_parameter": 1.74, "slope_cm-1_per_GPa": 3.3, "kinetic_energy_and_motion": "O 55%, Sc 38%; stretches Sc–O"}, {"frequency_cm-1": 329, "symmetry": "Ag", "allowed_in": "Raman", "gruneisen_parameter": 1.3, "slope_cm-1_per_GPa": 2.6, "kinetic_energy_and_motion": "Sc 90%"}, {"frequency_cm-1": 336, "symmetry": "B1g", "allowed_in": "Raman", "gruneisen_parameter": 0.97, "slope_cm-1_per_GPa": 2.0, "kinetic_energy_and_motion": "O 84%, Ca 16%"}, {"frequency_cm-1": 339, "symmetry": "B2u", "allowed_in": "infrared", "gruneisen_parameter": 2.13, "slope_cm-1_per_GPa": 4.5, "kinetic_energy_and_motion": "O 78%, Sc 16%; stretches Sc–O"}, {"frequency_cm-1": 343, "symmetry": "B3u", "allowed_in": "infrared", "gruneisen_parameter": 1.15, "slope_cm-1_per_GPa": 2.4, "kinetic_energy_and_motion": "O 91%"}, {"frequency_cm-1": 353, "symmetry": "B2u", "allowed_in": "infrared", "gruneisen_parameter": 1.16, "slope_cm-1_per_GPa": 2.5, "kinetic_energy_and_motion": "O 39%, Sc 34%, Ca 27%"}, {"frequency_cm-1": 358, "symmetry": "B1u", "allowed_in": "infrared", "gruneisen_parameter": 1.73, "slope_cm-1_per_GPa": 3.8, "kinetic_energy_and_motion": "O 94%; stretches Sc–O"}, {"frequency_cm-1": 361, "symmetry": "Ag", "allowed_in": "Raman", "gruneisen_parameter": 1.75, "slope_cm-1_per_GPa": 3.9, "kinetic_energy_and_motion": "O 63%, Ca 25%"}, {"frequency_cm-1": 364, "symmetry": "B3g", "allowed_in": "Raman", "gruneisen_parameter": 1.15, "slope_cm-1_per_GPa": 2.6, "kinetic_energy_and_motion": "O 53%, Sc 47%"}, {"frequency_cm-1": 383, "symmetry": "Au", "allowed_in": "neither Raman nor infrared", "gruneisen_parameter": 1.9, "slope_cm-1_per_GPa": 4.5, "kinetic_energy_and_motion": "O 97%; stretches Sc–O"}, {"frequency_cm-1": 386, "symmetry": "B3u", "allowed_in": "infrared", "gruneisen_parameter": 1.89, "slope_cm-1_per_GPa": 4.5, "kinetic_energy_and_motion": "O 97%; stretches Sc–O"}, {"frequency_cm-1": 398, "symmetry": "B1u", "allowed_in": "infrared", "gruneisen_parameter": 1.84, "slope_cm-1_per_GPa": 4.5, "kinetic_energy_and_motion": "O 52%, Sc 45%; stretches Sc–O"}, {"frequency_cm-1": 404, "symmetry": "B2g", "allowed_in": "Raman", "gruneisen_parameter": 1.41, "slope_cm-1_per_GPa": 3.5, "kinetic_energy_and_motion": "O 97%; stretches Sc–O"}, {"frequency_cm-1": 409, "symmetry": "B1g", "allowed_in": "Raman", "gruneisen_parameter": 1.44, "slope_cm-1_per_GPa": 3.6, "kinetic_energy_and_motion": "O 97%; stretches Sc–O"}, {"frequency_cm-1": 430, "symmetry": "B3g", "allowed_in": "Raman", "gruneisen_parameter": 0.82, "slope_cm-1_per_GPa": 2.2, "kinetic_energy_and_motion": "O 62%, Sc 38%"}, {"frequency_cm-1": 441, "symmetry": "B2u", "allowed_in": "infrared", "gruneisen_parameter": 1.32, "slope_cm-1_per_GPa": 3.6, "kinetic_energy_and_motion": "O 98%"}, {"frequency_cm-1": 455, "symmetry": "B3g", "allowed_in": "Raman", "gruneisen_parameter": 1.54, "slope_cm-1_per_GPa": 4.3, "kinetic_energy_and_motion": "O 85%, Sc 15%; stretches Sc–O"}, {"frequency_cm-1": 456, "symmetry": "Ag", "allowed_in": "Raman", "gruneisen_parameter": 0.92, "slope_cm-1_per_GPa": 2.6, "kinetic_energy_and_motion": "O 77%, Sc 19%"}, {"frequency_cm-1": 474, "symmetry": "Ag", "allowed_in": "Raman", "gruneisen_parameter": 1.17, "slope_cm-1_per_GPa": 3.5, "kinetic_energy_and_motion": "Sc 56%, O 41%"}, {"frequency_cm-1": 480, "symmetry": "B1u", "allowed_in": "infrared", "gruneisen_parameter": 1.29, "slope_cm-1_per_GPa": 3.8, "kinetic_energy_and_motion": "O 96%; stretches Sc–O"}, {"frequency_cm-1": 543, "symmetry": "Ag", "allowed_in": "Raman", "gruneisen_parameter": 1.17, "slope_cm-1_per_GPa": 3.9, "kinetic_energy_and_motion": "O 94%"}, {"frequency_cm-1": 572, "symmetry": "B2u", "allowed_in": "infrared", "gruneisen_parameter": 1.0, "slope_cm-1_per_GPa": 3.6, "kinetic_energy_and_motion": "O 94%"}, {"frequency_cm-1": 609, "symmetry": "B1u", "allowed_in": "infrared", "gruneisen_parameter": 1.24, "slope_cm-1_per_GPa": 4.7, "kinetic_energy_and_motion": "O 100%; stretches Sc–O"}, {"frequency_cm-1": 621, "symmetry": "B2u", "allowed_in": "infrared", "gruneisen_parameter": 1.04, "slope_cm-1_per_GPa": 4.0, "kinetic_energy_and_motion": "O 68%, Sc 32%; stretches Sc–O"}, {"frequency_cm-1": 681, "symmetry": "B3g", "allowed_in": "Raman", "gruneisen_parameter": 1.3, "slope_cm-1_per_GPa": 5.5, "kinetic_energy_and_motion": "O 85%; stretches Sc–O"}], "bulk_modulus_GPa": 161, "percent_change_of_axes_for_1_percent_of_volume": {"a": 0.32, "b": 0.3, "c": 0.38}}, "structure": {"cell": {"a": 3.111, "b": 10.277, "c": 10.363}, "sites": [["Ca", "4c", 0, 0.1121, 0.25], ["Sc", "8f", 0, 0.3663, 0.0724], ["O", "4a", 0, 0, 0], ["O", "4c", 0, 0.4505, 0.25], ["O", "8f", 0, 0.2657, 0.61]], "relaxed_in": "r²SCAN", "starting_structure": "a calculated one from the Alexandria database"}, "ground_state": {"method": "r²SCAN", "program": "dft", "energy_above_hull_meV_per_atom": 16, "magnetic_order": "none"}, "notes_on_the_results": {"notes": ["A separate calculation of its harmonic spectrum, by frozen waves, found no imaginary mode at its own wavevectors.", "The remaining notes are on the crystal's structure and ground state.", "The crystal lies 16 meV per atom above another structure of this formula, a measured one (COD 1528585) in space group Pnma."]}, "run_times": {"this_property": ["r²SCAN relaxation in a fixed cell, 6 runs (14 atoms, 240 k-points): from 8 s (3 steps) to 15 s (5 steps) on 16 vCPUs (AMD EPYC), summing to 68 s.", "r²SCAN DFPT Γ-point phonons with their ground state, 3 runs (14 atoms, 80 k-points): 15 to 22 s each on 16 vCPUs, summing to 53 s.", "Together these used 32 vCPU-minutes."]}}